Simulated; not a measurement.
{"material": "amorphous Al₅₁Si₂₁Li₁₆Zn₁₂ oxide", "family": "silicate glasses and oxynitrides", "design": {"base": "Al", "second": "Si", "second_percent": 21, "third": "Li", "third_percent": 16, "fourth": "Zn", "fourth_percent": 12, "nitrogen": 0}, "nominal_atomic_percent": {"Al": 21.38, "Li": 6.71, "O": 58.07, "Si": 8.81, "Zn": 5.03}, "method": "One cell of this glass, which learned potentials quenched from the melt and DFT then relaxed. One cell's values scatter about the glass's. Springs kept the hot anions from pairing. So fast a quench leaves more disorder than a real glass has, and the composition may really crystallise or unmix. VASP then calculated the cells in r²SCAN+rVV10 at one k-point, without spin. A cell counts as relaxed if no force is over 0.15 eV/Å. A learned potential proposes how the ions follow a strain or a field, and directions in which it slides are pinned. That can leave one cell's modulus a fifth too high. The moduli are Voigt's averages, an upper bound. Neighbours are counted within 1.32 times the cation's usual distance to its three nearest anions, and their means are over the cations. The mean bond length averages each kind of bond's median. The formation energy is from the elements' crystals and molecules, whose runs had their own cutoff and k-meshes, with no correction. The electrons' responses are plain r²SCAN's. The spectrum is of independent electrons on a finer mesh, with the empty bands raised by HSE06's shift. Tauc's line is fitted where α is 30,000 to 200,000 per cm, and no gap is given where it ends well below the cells' lowest transitions. The index is at 633 nm, from ε∞ in a finite field, with that spectrum's dispersion.", "check_against_measurements": {"summary": "Against measurements on dense films and bulk glasses of oxides and oxynitrides, this method's mean error, and its root-mean-square error in a change, were: density 1% low and 5% (45 cases); Young's modulus 18% low and 21% (29 cases); index 1% high and 3% (34 cases); dielectric constant κ 3% low and 37% (76 cases); Tauc gap 13% low and 23% (31 cases, and 1 with no value). Over amorphous materials of all sorts, they were 1% high and 2% for 50 bond lengths, and 1% high and 13% for 53 coordination numbers. No formation energy or thermal conductivity was compared.", "properties": {"density": {"bar": "met", "least_change_taken_as_resolved": "12%"}, "Young's modulus": {"bar": "missed, with an error in a change of 21% (23% among films), against a bar of 11% and 64% for predicting no change", "least_change_taken_as_resolved": "26%"}, "refractive index": {"bar": "missed, with an error in a change of 4.1% among films, against a bar of 3.5% and 19% for predicting no change", "least_change_taken_as_resolved": "7%"}, "dielectric constant κ": {"bar": "missed, with an error in a change of 37% (45% among films), against a bar of 15% and 90% for predicting no change", "least_change_taken_as_resolved": "57%"}, "Tauc gap": {"bar": "missed, with an error in a change of 23%, against a bar of 9% and 39% for predicting no change", "least_change_taken_as_resolved": "26%"}, "mean bond length": {"bar": "missed, with an error in a change of 2.7% among films, against a bar of 2% and 22% for predicting no change", "least_change_taken_as_resolved": "4%"}, "mean coordination number": {"bar": "missed, with an error in a change of 13% (15% among films), against a bar of 10% and 69% for predicting no change", "least_change_taken_as_resolved": "17%"}}}, "atoms_in_the_cell": {"Al": 21, "Li": 7, "O": 58, "Si": 9, "Zn": 5}, "density_g_per_cm3": 3.055, "youngs_modulus_gpa": 110.087, "mean_coordination": 4.119, "mean_bond_length_angstrom": 1.806, "formation_energy_ev_per_atom": -2.877, "static_dielectric_constant": 7.421, "refractive_index": 1.644, "tauc_gap_ev": 4.877, "bulk_modulus_gpa": 75.583, "shear_modulus_gpa": 43.781, "electronic_dielectric_constant": 2.662, "hse06_gap_between_levels_at_gamma_ev": 5.174, "failures": [], "structure_from_the_learned_potential": {"cubic_cell_side_angstrom": 10.52, "positions_angstrom": {"Al": [[9.887, 9.738, 4.709], [2.537, 8.335, 9.44], [9.336, 5.421, 5.585], [7.926, 6.945, 1.097], [5.024, 2.151, 6.724], [1.807, 4.335, 10.355], [5.989, 8.121, 6.216], [3.562, 4.94, 5.634], [2.821, 9.297, 6.284], [2.731, 6.677, 1.839], [7.25, 0.34, 5.482], [0.933, 6.991, 4.423], [6.765, 9.555, 0.961], [6.851, 4.929, 7.648], [3.348, 1.517, 9.603], [7.999, 8.118, 3.827], [8.823, 2.738, 4.101], [4.583, 6.528, 8.111], [0.188, 9.563, 7.895], [1.177, 3.806, 4.64], [10.344, 6.035, 1.464]], "Li": [[0.686, 1.523, 2.596], [5.609, 2.931, 4.237], [9.298, 4.007, 9.947], [10.096, 7.002, 9.345], [6.27, 1.316, 9.189], [9.683, 9.194, 10.505], [3.24, 1.93, 4.539]], "O": [[10.489, 0.179, 9.307], [5.79, 1.264, 5.395], [2.801, 10.122, 2.513], [7.392, 3.704, 3.736], [1.124, 3.203, 6.254], [6.189, 7.88, 4.46], [9.931, 4.113, 4.442], [4.644, 1.042, 8.104], [4.194, 7.932, 9.048], [2.872, 5.162, 1.013], [4.657, 2.709, 2.578], [9.846, 8.035, 4.119], [8.121, 1.119, 8.377], [6.28, 3.277, 7.294], [8.158, 6.211, 4.456], [6.112, 4.055, 0.817], [8.423, 10.341, 1.031], [4.916, 1.88, 10.488], [2.182, 1.751, 8.261], [1.947, 9.16, 7.829], [3.114, 10.278, 10.249], [7.646, 4.722, 9.279], [3.323, 5.963, 7.045], [3.945, 3.219, 5.779], [1.998, 8.45, 4.747], [7.003, 9.493, 6.648], [0.561, 10.46, 3.636], [6.893, 1.711, 1.63], [5.113, 9.624, 1.485], [2.381, 2.679, 0.197], [2.813, 0.169, 5.16], [6.575, 6.622, 0.124], [0.215, 6.372, 6.007], [5.175, 5.123, 9.003], [6.266, 5.927, 2.726], [6.556, 9.675, 9.721], [1.064, 6.618, 2.598], [8.393, 4.685, 6.786], [2.783, 8.148, 0.806], [8.485, 1.676, 5.431], [4.968, 5.6, 4.876], [10.334, 10.058, 6.313], [6.182, 6.637, 7.215], [8.134, 9.854, 4.301], [1.413, 7.008, 9.282], [9.488, 8.476, 8.523], [9.32, 1.893, 2.654], [0.205, 4.729, 0.426], [7.462, 8.266, 2.116], [4.411, 8.719, 6.573], [10.159, 2.678, 8.34], [1.801, 2.728, 3.449], [1.607, 4.329, 8.579], [9.546, 7.327, 0.57], [8.645, 5.522, 2.04], [2.105, 5.322, 4.638], [9.115, 2.139, 0.087], [3.944, 7.171, 2.975]], "Si": [[2.056, 9.95, 3.932], [8.455, 1.386, 1.392], [5.235, 6.681, 3.743], [3.561, 9.582, 1.175], [5.558, 2.585, 1.255], [7.595, 5.211, 3.273], [6.323, 5.117, 10.154], [9.504, 1.424, 9.17], [1.23, 2.927, 7.809]], "Zn": [[4.975, 9.667, 8.51], [2.918, 3.324, 2.003], [8.175, 2.686, 7.05], [7.905, 9.459, 8.373], [1.446, 6.094, 7.587]]}}, "structure_relaxed_by_dft": {"cubic_cell_side_angstrom": 10.488, "positions_angstrom": {"Al": [[9.85, 9.718, 4.687], [2.524, 8.323, 9.425], [9.317, 5.413, 5.565], [7.885, 6.912, 1.088], [4.993, 2.145, 6.71], [1.808, 4.322, 10.314], [5.975, 8.095, 6.203], [3.55, 4.921, 5.614], [2.817, 9.286, 6.267], [2.723, 6.657, 1.837], [7.224, 0.341, 5.46], [0.936, 6.976, 4.405], [6.751, 9.535, 0.971], [6.834, 4.918, 7.616], [3.335, 1.507, 9.563], [7.977, 8.097, 3.811], [8.808, 2.73, 4.094], [4.559, 6.496, 8.104], [0.191, 9.544, 7.865], [1.18, 3.788, 4.61], [10.309, 6.012, 1.454]], "Li": [[0.699, 1.512, 2.545], [5.603, 2.963, 4.266], [9.264, 3.993, 9.925], [10.041, 6.959, 9.302], [6.251, 1.289, 9.189], [9.683, 9.152, 10.483], [3.338, 1.9, 4.424]], "O": [[10.468, 0.179, 9.284], [5.763, 1.26, 5.381], [2.792, 10.133, 2.502], [7.368, 3.681, 3.728], [1.077, 3.208, 6.225], [6.167, 7.857, 4.448], [9.906, 4.118, 4.409], [4.626, 1.043, 8.092], [4.175, 7.896, 9.04], [2.88, 5.149, 0.997], [4.638, 2.689, 2.606], [9.818, 8.014, 4.105], [8.091, 1.114, 8.362], [6.253, 3.277, 7.252], [8.13, 6.197, 4.443], [6.101, 4.022, 0.834], [8.424, 10.295, 1.024], [4.884, 1.861, 10.481], [2.173, 1.743, 8.219], [1.946, 9.138, 7.809], [3.103, 10.239, 10.207], [7.612, 4.699, 9.251], [3.313, 5.947, 7.016], [3.914, 3.203, 5.757], [1.998, 8.433, 4.734], [7.0, 9.457, 6.62], [0.552, 10.434, 3.615], [6.869, 1.668, 1.644], [5.103, 9.607, 1.501], [2.369, 2.665, 0.184], [2.811, 0.188, 5.146], [6.528, 6.594, 0.119], [0.222, 6.37, 5.988], [5.126, 5.079, 8.988], [6.244, 5.907, 2.707], [6.529, 9.661, 9.7], [1.059, 6.599, 2.585], [8.38, 4.677, 6.769], [2.768, 8.131, 0.819], [8.464, 1.669, 5.421], [4.969, 5.561, 4.862], [10.306, 10.048, 6.287], [6.159, 6.616, 7.209], [8.103, 9.835, 4.272], [1.402, 6.994, 9.27], [9.461, 8.451, 8.483], [9.303, 1.882, 2.654], [0.212, 4.703, 0.426], [7.433, 8.237, 2.106], [4.404, 8.703, 6.563], [10.124, 2.682, 8.324], [1.803, 2.71, 3.421], [1.611, 4.325, 8.545], [9.502, 7.295, 0.559], [8.618, 5.493, 2.028], [2.103, 5.307, 4.61], [9.082, 2.14, 0.097], [3.923, 7.155, 2.981]], "Si": [[2.048, 9.936, 3.921], [8.437, 1.369, 1.397], [5.222, 6.657, 3.735], [3.553, 9.562, 1.177], [5.54, 2.556, 1.278], [7.571, 5.189, 3.263], [6.283, 5.082, 10.13], [9.476, 1.423, 9.152], [1.219, 2.925, 7.776]], "Zn": [[4.948, 9.629, 8.491], [2.915, 3.325, 1.985], [8.163, 2.688, 7.038], [7.881, 9.442, 8.357], [1.439, 6.1, 7.561]]}}, "run_times": ["melt and quench on the learned potential PET-MAD-S 1.6 (with VASP's single points, to correct its pressure), 6 runs (97 to 101 atoms): 9,764 to 11,131 s each on 4 vCPUs (AMD EPYC).", "r²SCAN+rVV10 relaxation in VASP, 6 runs (97 to 101 atoms): 378 to 949 s each on 16 vCPUs (AMD EPYC, Intel Xeon).", "r²SCAN response to a field in VASP, 4 runs (97 to 101 atoms): 651 to 940 s each on 16 vCPUs (AMD EPYC, Intel Xeon).", "r²SCAN+rVV10 force constants in VASP, 4 runs (97 to 101 atoms): 861 to 1,508 s each on 16 vCPUs (AMD EPYC).", "r²SCAN+rVV10 elastic constants in VASP, 6 runs (97 to 101 atoms): 1,236 to 2,686 s each on 16 vCPUs (AMD EPYC).", "HSE06 levels in VASP, 4 runs (97 to 101 atoms): 100 to 163 s each on 16 vCPUs (AMD EPYC).", "r²SCAN optical spectrum in VASP, 4 runs (97 to 101 atoms): 306 to 651 s each on 16 vCPUs (AMD EPYC, Intel Xeon)."]}